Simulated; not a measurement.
{"formula": "Sr2Ca3Sb4", "space_group": "P2_1/c", "property": "lattice thermal conductivity", "of": {"temperature_K": 600}, "method": {"name": "the phonons' Boltzmann equation with three-phonon, four-phonon and isotope scattering, and wave-like tunnelling between branches, on forces from r²SCAN+rVV10", "program": "The DFT code, phono3py 4.13 and FourPhonon 1.3, with our own scripts for the force constants", "known_error": "In our test of r²SCAN near 300 K on 7 crystals with such strongly damped phonons, it was typically a factor of 1.4 from the measured value, and mostly too low."}, "notes": ["Sr and Ca are ordered here on sites with like surroundings, over which a real sample may mix them at random. The conductivity is the ordered model's. Scattering by disorder is left out, so the disordered alloy's may be several times lower, above all where it mixes unlike masses.", "The conductivity is a mean over directions, for the perfect lattice as it is at 0 K, whether or not that survives to this temperature.", "The force constants were fitted to the forces in 78 randomly displaced supercells, with Born charges found by perturbation theory with r²SCAN.", "The strongest bonds set the cubic forces' share, which says little of a loosely held atom.", "The carriers' medians are weighted by the heat that each mode carries, and that of the free path needn't be the product of the other two. These medians follow whichever modes still carry the heat, so more scattering can raise them.", "Branches are counted from the lowest at each wavevector.", "The phonons' mesh has 441 wavevectors, and a listed mode's share of the heat is that of all its equivalent wavevectors together. The modes nearest Γ also stand for the longer waves that the mesh misses, so their shares, and those of the lowest frequencies, depend on the mesh. The four-phonon rates are sampled at random, so the lifetime and share of a mode that is scattered mostly that way can be far off.", "Tunnelling between branches is in the conductivity, and is left out of the shares of the heat and of the medians.", "An element's sites are numbered in the order in which the structure lists them.", "Wavevectors q are in the reciprocal axes of the conventional cell.", "The values leave out spin–orbit coupling."], "caution": "Some of these results are doubtful; see the notes after them.", "values": {"conductivity_W_per_m_K": 0.49, "conductivity_by_axis_W_per_m_K": {"a": 0.46, "b": 0.49, "c": 0.48}, "principal_conductivities_W_per_m_K": [0.45, 0.49, 0.52], "isotopically_pure_conductivity_W_per_m_K": 0.49, "conductivity_in_100_nm_grains_W_per_m_K": 0.44, "conductivity_by_axis_within_one_100_nm_grain_W_per_m_K": {"a": 0.42, "b": 0.45, "c": 0.43}, "frequency_below_which_heat_is_carried_in_100_nm_grains_cm-1": {"50%": 34, "90%": 99}, "percent_of_heat_by_the_lowest_three_branches_in_100_nm_grains": 68, "lattice_thermal_diffusivity_mm2_per_s": 0.38, "isochoric_heat_capacity_MJ_per_m3_K": 1.29, "heat_carriers": {"median_free_path_nm": 8.3, "median_speed_km_per_s": 2.1, "median_lifetime_ps": 3.9, "percent_of_heat_capacity_that_carries_half_the_heat": 0.57}, "frequency_below_which_heat_is_carried_cm-1": {"50%": 31, "90%": 93}, "percent_of_heat_by_frequency_cm-1": {"0 to 20": 19, "20 to 40": 45, "40 to 60": 13, "60 to 80": 8, "80 to 100": 6, "100 to 120": 3, "120 to 140": 2, "over 140": 4}, "percent_of_heat_by_branch": {"1": 19, "2": 26, "3": 28, "4": 3, "5": 1, "6": 1, "7 to 54": 23}, "modes_that_carry_the_most_heat": [{"branch": 3, "at": "q = (0, 0, 1/9)", "equivalent_wavevectors": 2, "frequency_cm-1": 20, "speed_km_per_s": 4.2, "lifetime_ps": 21, "percent_of_heat": 5.7}, {"branch": 3, "at": "q = (0, 1/7, 0)", "equivalent_wavevectors": 2, "frequency_cm-1": 23, "speed_km_per_s": 3.9, "lifetime_ps": 11, "percent_of_heat": 3.3}, {"branch": 3, "at": "q = (1/7, 0, 0)", "equivalent_wavevectors": 2, "frequency_cm-1": 22, "speed_km_per_s": 3.8, "lifetime_ps": 10, "percent_of_heat": 2.7}, {"branch": 3, "at": "q = (0, 1/7, 1/9)", "equivalent_wavevectors": 4, "frequency_cm-1": 30, "speed_km_per_s": 3.8, "lifetime_ps": 5.3, "percent_of_heat": 2.4}, {"branch": 3, "at": "q = (1/7, 1/7, −1/9)", "equivalent_wavevectors": 4, "frequency_cm-1": 31, "speed_km_per_s": 3.5, "lifetime_ps": 5.3, "percent_of_heat": 2.1}, {"branch": 3, "at": "q = (1/7, 0, −1/9)", "equivalent_wavevectors": 2, "frequency_cm-1": 21, "speed_km_per_s": 3.4, "lifetime_ps": 9.4, "percent_of_heat": 2.0}, {"branch": 2, "at": "q = (0, 1/7, 1/9)", "equivalent_wavevectors": 4, "frequency_cm-1": 18, "speed_km_per_s": 2.3, "lifetime_ps": 11, "percent_of_heat": 1.9}, {"branch": 2, "at": "q = (1/7, 1/7, 0)", "equivalent_wavevectors": 4, "frequency_cm-1": 19, "speed_km_per_s": 2.3, "lifetime_ps": 9.9, "percent_of_heat": 1.8}], "heat_capacity_weighted_anharmonic_linewidth_percent_of_frequency": 5.2, "cubic_forces_at_classical_thermal_displacements_percent_of_harmonic": 28, "four_phonon_percent_of_heat_carrying_phonons_scattering": 22, "tunnelling_percent_of_conductivity": 34}, "structure": {"cell": {"a": 8.905, "b": 8.387, "c": 8.32, "beta": 112.99}, "sites": [["Sr", "4e", 0.3175, 0.186, 0.4519], ["Ca", "2a", 0, 0, 0], ["Ca", "4e", 0.277, 0.6522, 0.2826], ["Sb", "4e", 0.0053, 0.1234, 0.623], ["Sb", "4e", 0.4012, 0.5405, 0.6766]], "relaxed_in": "r²SCAN+rVV10", "starting_structure": "a guess, made by putting other elements into another crystal's structure, and relaxing or resizing it with learned potentials"}, "ground_state": {"method": "r²SCAN+rVV10", "program": "dft", "energy_above_hull_meV_per_atom": 0, "magnetic_order": "none"}, "notes_on_the_results": {"notes": ["The direction of the lowest principal value lies 25° from a.", "The conductivity would be 23% higher without four-phonon scattering, and unchanged in the relaxation-time approximation.", "Our own correction for the longest sound waves, which phono3py's mesh samples poorly, gives 10% of the conductivity.", "The grains' walls are taken to scatter every phonon. The conductivity in grains includes 0.16 W/(m K) of tunnelling, which was calculated again with the walls' scattering added to the modes' widths. The values by axis within one grain include tunnelling.", "Tunnelling isn't calculated again for the mean values without four-phonon scattering and with one isotope of each element, but is held at 0.16 W/(m K).", "By the fitted force constants, the lowest optical mode at Γ is 48 cm⁻¹, with 71% of its kinetic energy on Sb (51% on Sb1 and 20% on Sb2) and 23% on Sr; and the lowest mode of the waves that double the cell, at q = (1/2, 0, 0), is 35 cm⁻¹, with 51% of its kinetic energy on Sb (34% on Sb1 and 17% on Sb2) and 40% on Sr. Under 40 cm⁻¹ the fit can be off by tens of cm⁻¹, and can hide a weak instability. A mode can be low because its atoms are heavy, so these shares needn't show which atom is held most loosely.", "At 600 K its phonons are strongly damped. Heat then also shifts their frequencies, which is left out, and can change the value by a third or more.", "A separate calculation of its harmonic spectrum, by frozen waves, found no imaginary mode at its own wavevectors.", "The remaining notes are on the crystal's structure and ground state.", "In r²SCAN+rVV10, a gap as narrow as this crystal's is often half the real one, or less."]}, "run_times": {"this_property": ["Drawing of randomly displaced supercells: 1 s on 4 vCPUs (AMD EPYC).", "r²SCAN+rVV10 single point, 82 runs: from 28 s (54 atoms, 9 k-points) to 2.8 min (72 atoms, 18 k-points) on 16 vCPUs, summing to 1.8 h.", "r²SCAN DFPT permittivity and Born charges with their ground state (18 atoms, 72 k-points, further k-points of its own for the field's response): 4.5 min on 16 vCPUs (Intel Xeon).", "phono3py and FourPhonon, phonon Boltzmann transport with three-phonon scattering and randomly sampled four-phonon processes, after a fit of force constants to given forces (18 atoms, 441 three-phonon q-points): 8.7 min on 16 vCPUs (AMD EPYC).", "Together these used 32 vCPU-hours."]}}